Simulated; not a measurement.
{"formula": "Fe7Ir", "space_group": "Im-3m", "property": "orbital make-up of the electronic states", "method": {"name": "r²SCAN, with Löwdin's projections of the states", "program": "our DFT code", "known_error": "In our tests on 61 crystals, our DFT code and VASP agreed within 0.05 eV on a centre and 1 point on a share nine times in ten, but another choice of orbitals often changes a share by 10 to 60% of itself, and typically moves a centre by 0.1 eV, or by 0.3 for an early metal's d and 0.7 for a metal's p."}, "notes": ["Our DFT code projects the states on free atoms' orbitals, made orthogonal by Löwdin's method, and our own script averages over energy, so counts and shares are approximate.", "A shell's centre is the mean energy of the middle 80% of its filled states, over all its element's atoms, and its marks are the means around their 10% and 90% points. Its count includes its share of the bonds, so a formally empty shell has one too.", "Energies are from the Fermi level, and states are counted down to −12 eV. A shell may have gaps between its marks, so its centre is a mean and needn't be a level. Weight in a distant band can pull a mark far out, and the centre too.", "Densities of states are of both spins, and are converged to about 5%, except beside narrow peaks and in dips. Those at the Fermi level are averaged over about 0.1 eV, so beside a steep edge they take in its tail.", "The rest of the states lies in shells that aren't named, such as most elements' outer s, or in no orbital, as between the atoms. Most metals' empty p shells aren't projected on, so their neighbours' counts and shares take in part of that weight.", "These states are calculated without spin–orbit coupling, which would split Ir 5d.", "The remaining notes are on the crystal's structure and ground state.", "The magnetic orders were compared without spin–orbit coupling, which is strong on Ir, and can change which is lowest.", "r²SCAN can give a metal moments that are too large, or that the real one lacks, and can choose the wrong order."], "structure": {"cell": {"a": 5.806}, "sites": [["Fe", "6b", 0, 0.5, 0.5], ["Fe", "8c", 0.25, 0.25, 0.25], ["Ir", "2a", 0, 0, 0]], "relaxed_in": "r²SCAN", "starting_structure": "a calculated one, made by putting other elements into a structure from the Materials Project or the Crystallography Open Database and relaxing it with the learned potential PET-OMat"}, "values": {"filled_shells": {"Fe 3d": {"electrons_per_atom": 6.7, "centre_eV": -2.47, "lower_mark_eV": -4.6, "upper_mark_eV": -0.7}, "Ir 5d": {"electrons_per_atom": 8.1, "centre_eV": -3.43, "lower_mark_eV": -5.4, "upper_mark_eV": -1.0}}, "states_at_the_fermi_level_per_eV_per_atom": 0.72, "mean_states_per_eV_per_atom_in_ranges_from_the_fermi_level": {"−1.5 to 0 eV": 1.38, "−0.3 to 0 eV": 0.82, "0 to 0.3 eV": 0.41, "0 to 1.5 eV": 0.5}, "shares_at_the_fermi_level_percent": {"Fe 3d": 86, "Ir 5d": 5, "the rest": 9}, "states_at_the_fermi_level_per_eV_per_atom_of_its_element": {"Fe 3d": 0.7, "Ir 5d": 0.32}}, "ground_state": {"method": "r²SCAN", "program": "our DFT code", "energy_above_hull_meV_per_atom": 0, "magnetic_order": "ferromagnetic"}, "notes_on_the_results": {"notes": ["Within 1.5 eV of the Fermi level the density of states, per eV and atom and averaged over about 0.1 eV, is highest (2.24) at −0.95 eV. It stays above half of that from −2.43 to −0.48 eV. Within 1.5 eV of the Fermi level it is lowest (0.27) at +0.30 eV."]}, "run_times": {"this_property": ["Our DFT code, r²SCAN single point with density of states (8 atoms, 9×9×9 k-mesh, 16×16×16 k-mesh for the density of states, spin-polarised): 19 s on 16 vCPUs (AMD EPYC)."]}}